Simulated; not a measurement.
{"molecule": "AsH2(NH2)", "what": "How aminoarsine ionises, takes up an electron and breaks into ions, in the gas", "formula": "H4AsN", "ligands": {"NH2": "amido"}, "about": "Each species is calculated as one molecule in vacuum, in its lowest form found. Molecules are chosen to fill series, and some have never been made.", "series": ["The ions of MH2(NH2), in the gas", "The ions of As(NH2)X2, in the gas", "The ions of AsH2X, in the gas", "The ions of AsHₙ(NH2), in the gas", "The ions of AsH₃₋ₙ(NH2)ₙ, in the gas", "Ions by the loss of H from MH2(NH2), in the gas", "Ions by the loss of X from As(NH2)X2, in the gas", "Ions by the loss of H from AsH2X, in the gas", "Ions by the loss of NH2 from MH2(NH2), in the gas", "Ions by the loss of NH2 from As(NH2)X2, in the gas", "Ions by the loss of X from AsH2X, in the gas", "Ions by the loss of NH2 from AsHₙ(NH2), in the gas"], "method": {"program": "PySCF 2.15.1, with density fitting. Our own code converges most of its orbitals, by direct minimisation, moves the atoms, and does some of its sums in a faster order.", "structures": "Relaxed in ωB97X-D3(BJ) and def2-TZVP (def2-SVP on C and H past 12 atoms), with core potentials beyond Kr, and with diffuse s and p functions for an anion. Differences of its forces gave the harmonic vibrations. Hirshfeld's charges and spins rest on spherical, spin-restricted Hartree–Fock atoms in their ground configurations, with fractional fillings.", "search": "A neutral's shapes, conformers and spins were searched with the learned potential OrbMol-v2, and then with DFT. Each ion was relaxed in its likely spins, first in def2-SVP, from the neutral's structure, from forms that the potential proposed and, with up to 8 atoms, from stretched and bent ones. It's the lowest form that any start reached, even if its bonds changed. Other isomers weren't searched for, and may lie lower.", "energies": "Differences of single points on those structures, with all electrons and scalar relativity (X2C), in x2c-TZVPPall with diffuse s, p and d functions (on H, x2c-TZVPall with a diffuse s). Each electronic state is the lowest found in ωB97X-D3(BJ), and the other methods start from it. Open shells are unrestricted, and so is a singlet where that was found to lower it. The main method is ωB97M-V, whose VV10 term is added after convergence, and B2GP-PLYP is a double hybrid. Each species has the spin that is lowest in ωB97M-V, unless all three other functionals put another lower. PBE0, and r²SCAN more so, tend to spread a hole or an extra electron too widely, which makes such ions too stable. An anion counts only if it holds its electron, in ωB97M-V and at its own structure, since the energy of one that doesn't depends on the basis.", "CCSD(T)": "On BHandHLYP's determinant of the same state, in x2c-QZVPPall with diffuse s to f functions (on H, x2c-TZVPPall with diffuse s and p). The empty orbitals are cut to the natural ones with fillings over about 10⁻⁴, and MP2 adds the rest. The valence is correlated, with the outer core of groups 1 to 12 and the filled d shell of groups 13 and 14. It isn't extrapolated to a complete basis.", "shared_terms": "Every method's value includes the same spin–orbit shift, from two-component X2C with Boettger's screening, in a split-valence basis, with 30% exact and 70% non-collinear Slater exchange, whose spin part is scaled where a transition metal's spin would otherwise change. In tests that scaling itself lowered a state by up to 0.14 eV (2% of an ionisation energy), and which states had it isn't recorded. The shift can also miss much of a degenerate level's lowering, which matters most in small radicals of heavy metals. Adiabatic values and thresholds are for 0 K, with the same unscaled zero-point energies. Vertical ones have none. An affinity is positive where the anion lies below the neutral.", "neutrals_whose_search_was_refined_in_PBE0-D3(BJ)_in_dft": ["AsH2(NH2)", "AsH2", "NH2"]}, "checks_against_measurements": ["On 58 measured vertical ionisation energies of main-group molecules (all closed-shell, and mostly halides, hydrides and organics), ωB97M-V is off by a mean of 0.14 eV (1.3%), which passes the limit of 3% that was set beforehand, as do its trends. It had no case like this one, so this counts as unchecked.", "On 34 measured adiabatic ionisation energies of main-group molecules (mostly small hydrides, halides and alkyls, and none of Ga, In, Sn or Zn), ωB97M-V is off by a mean of 0.16 eV (1.6%), which passes the limit of 3% that was set beforehand, as do its trends. It had no case like this one, so this counts as unchecked.", "On 16 measured thresholds of dissociative ionisation (of halomethanes, three hydrides and three carbonyls), ωB97M-V is off by a mean of 0.25 eV (2.1%), which passes the limit of 3% that was set beforehand, as do its trends. It had no case like this one, so this counts as unchecked.", "Vertical affinities and the other thresholds have no check of their own."], "check_of_the_search": "120 of these molecules, of up to 25 atoms, were drawn at random and calculated again from other starts, with twice the search. Of 63 main-group ones, 59 kept their ionisation energies and adiabatic affinity within 0.05 eV (about 0.5% of an ionisation energy), and in 1 a value changed by over 0.2 eV or only one search found the ion. Of 57 with a transition metal, 54 kept their ionisation energies and adiabatic affinity within 0.05 eV (about 0.5% of an ionisation energy), and in none a value changed by over 0.2 eV or only one search found the ion.", "check_in_a_second_code": "Psi4 1.11 repeated ωB97M-V's single points for 56 small molecules drawn at random, from its own first guess and with no search for the electronic state. Of 99 adiabatic ionisation energies and affinities, 88 agree within 0.02 eV (about 0.2% of an ionisation energy, or 1% of an affinity), and 9 differ by over 0.1 eV. In 8 of those Psi4's total energies are the higher, as they would be if it stopped in a higher state. The median difference is 0.3 meV. ", "ionisation": {"vertical_ionisation_energy": {"eV": {"ωB97M-V": 9.9, "PBE0-D3(BJ)": 9.77, "r²SCAN-D4": 9.68, "B2GP-PLYP-D3(BJ)": 9.92, "CCSD(T)": 9.99}, "agreement": "They agree on its sign, and span 0.31 eV (3% of ωB97M-V's).", "of_which_eV": {"spin–orbit": -0.01}}, "adiabatic_ionisation_energy": {"eV": {"ωB97M-V": 8.66, "PBE0-D3(BJ)": 8.55, "r²SCAN-D4": 8.51, "B2GP-PLYP-D3(BJ)": 8.61, "CCSD(T)": 8.72}, "agreement": "They agree on its sign, and span 0.21 eV (2% of ωB97M-V's).", "of_which_eV": {"zero-point": -0.01, "spin–orbit": 0.0}}, "the_ion's_relaxation_from_the_neutral's_structure_in_ωB97M-V_eV": -1.24, "the_orbital_that_is_emptied_in_ωB97M-V": {"percent_on": {"N 2p": 66, "As 4p": 18, "H 1s": 10}, "rms_radius_Å": 1.6, "without_that_electron_it_is_a": "doublet"}}, "attachment": {"notes": ["At the neutral's structure, AsH2(NH2)⁻ isn't bound in these calculations, so no vertical affinity is given.", "No form of AsH2(NH2)⁻ was found that holds its electron and lies less than 1 eV above AsH2(NH2), in ωB97X-D3(BJ) and without zero-point energy."]}, "breaking": {"a_threshold_is": "The least energy that an electron has to bring, for two parts at rest in their lowest forms. An ion can appear later than that, since no barrier or rate of breaking is calculated, and attachment happens only at the molecule's resonances, which aren't calculated either. A negative threshold means that the step gives out energy. To break a bond into neutrals or an ion pair, an electron usually has to excite the molecule first, which can take several eV more than the energy given. Only the breaks that are listed were calculated, and another, such as one within a ligand or the loss of H2 or HX, may need less.", "breaks": [{"parts": [{"species": "AsH(NH2)", "name": "amidohydridoarsenic", "spins": {"AsH(NH2)": "doublet", "AsH(NH2)⁺": "singlet", "AsH(NH2)⁻": "singlet"}, "in_ωB97M-V_eV": {"adiabatic ionisation energy": 7.36, "adiabatic electron affinity": 0.77}}, {"species": "H", "name": "hydrogen atom", "spins": {"H": "doublet", "H⁺": "singlet", "H⁻": "singlet"}, "in_ωB97M-V_eV": {"adiabatic ionisation energy": 13.45, "adiabatic electron affinity": 0.76}}], "thresholds": [{"bond dissociation energy at 0 K": "AsH2(NH2) → AsH(NH2) + H", "eV": {"ωB97M-V": 2.86, "PBE0-D3(BJ)": 2.78, "r²SCAN-D4": 2.78, "B2GP-PLYP-D3(BJ)": 2.8, "CCSD(T)": 2.9}, "agreement": "They agree on its sign, and span 0.12 eV (4% of ωB97M-V's).", "of_which_eV": {"zero-point": -0.26, "spin–orbit": 0.0}}, {"dissociative ionisation": "e⁻ + AsH2(NH2) → AsH(NH2)⁺ + H + 2 e⁻", "eV": {"ωB97M-V": 10.22, "PBE0-D3(BJ)": 10.24, "r²SCAN-D4": 10.3, "B2GP-PLYP-D3(BJ)": 10.14, "CCSD(T)": 10.24}, "agreement": "They agree on its sign, and span 0.16 eV (2% of ωB97M-V's).", "of_which_eV": {"zero-point": -0.2, "spin–orbit": 0.0}, "dissociation_energy_of_AsH2(NH2)⁺_into_these_in_ωB97M-V_eV": 1.56}, {"dissociative ionisation": "e⁻ + AsH2(NH2) → AsH(NH2) + H⁺ + 2 e⁻", "eV": {"ωB97M-V": 16.31, "PBE0-D3(BJ)": 16.42, "r²SCAN-D4": 16.39, "B2GP-PLYP-D3(BJ)": 16.37, "CCSD(T)": 16.5}, "agreement": "They agree on its sign, and span 0.19 eV (1% of ωB97M-V's).", "of_which_eV": {"zero-point": -0.26, "spin–orbit": 0.0}, "dissociation_energy_of_AsH2(NH2)⁺_into_these_in_ωB97M-V_eV": 7.65}, {"dissociative attachment": "e⁻ + AsH2(NH2) → AsH(NH2)⁻ + H", "eV": {"ωB97M-V": 2.09, "PBE0-D3(BJ)": 2.08, "r²SCAN-D4": 2.1, "B2GP-PLYP-D3(BJ)": 2.09, "CCSD(T)": 2.09}, "agreement": "They agree on its sign, and span 0.02 eV (1% of ωB97M-V's).", "of_which_eV": {"zero-point": -0.28, "spin–orbit": 0.0}}, {"dissociative attachment": "e⁻ + AsH2(NH2) → AsH(NH2) + H⁻", "eV": {"ωB97M-V": 2.1, "PBE0-D3(BJ)": 2.2, "r²SCAN-D4": 2.11, "B2GP-PLYP-D3(BJ)": 2.29, "CCSD(T)": 2.18}, "agreement": "They agree on its sign, and span 0.19 eV (9% of ωB97M-V's).", "of_which_eV": {"zero-point": -0.26, "spin–orbit": 0.0}}, {"ion pair": "e⁻ + AsH2(NH2) → AsH(NH2)⁺ + H⁻ + e⁻", "eV": {"ωB97M-V": 9.46, "PBE0-D3(BJ)": 9.66, "r²SCAN-D4": 9.62, "B2GP-PLYP-D3(BJ)": 9.63, "CCSD(T)": 9.52}, "agreement": "They agree on its sign, and span 0.20 eV (2% of ωB97M-V's).", "of_which_eV": {"zero-point": -0.2, "spin–orbit": 0.0}}]}, {"parts": [{"species": "AsH2", "name": "arsenic dihydride", "spins": {"AsH2": "doublet", "AsH2⁺": "singlet", "AsH2⁻": "singlet"}, "in_ωB97M-V_eV": {"adiabatic ionisation energy": 9.31, "adiabatic electron affinity": 1.19}}, {"species": "NH2", "name": "amino radical", "spins": {"NH2": "doublet", "NH2⁺": "triplet", "NH2⁻": "singlet"}, "in_ωB97M-V_eV": {"adiabatic ionisation energy": 11.11, "adiabatic electron affinity": 0.67}}], "thresholds": [{"bond dissociation energy at 0 K": "AsH2(NH2) → AsH2 + NH2", "eV": {"ωB97M-V": 2.69, "PBE0-D3(BJ)": 2.64, "r²SCAN-D4": 2.5, "B2GP-PLYP-D3(BJ)": 2.65, "CCSD(T)": 2.68}, "agreement": "They agree on its sign, and span 0.19 eV (7% of ωB97M-V's).", "of_which_eV": {"zero-point": -0.29, "spin–orbit": 0.0}}, {"dissociative ionisation": "e⁻ + AsH2(NH2) → AsH2⁺ + NH2 + 2 e⁻", "eV": {"ωB97M-V": 12.0, "PBE0-D3(BJ)": 12.13, "r²SCAN-D4": 12.17, "B2GP-PLYP-D3(BJ)": 12.0, "CCSD(T)": 12.03}, "agreement": "They agree on its sign, and span 0.17 eV (1% of ωB97M-V's).", "of_which_eV": {"zero-point": -0.28, "spin–orbit": -0.01}, "dissociation_energy_of_AsH2(NH2)⁺_into_these_in_ωB97M-V_eV": 3.34}, {"dissociative ionisation": "e⁻ + AsH2(NH2) → AsH2 + NH2⁺ + 2 e⁻", "eV": {"ωB97M-V": 13.8, "PBE0-D3(BJ)": 13.73, "r²SCAN-D4": 13.59, "B2GP-PLYP-D3(BJ)": 13.73, "CCSD(T)": 13.81}, "agreement": "They agree on its sign, and span 0.22 eV (2% of ωB97M-V's).", "of_which_eV": {"zero-point": -0.35, "spin–orbit": 0.0}, "dissociation_energy_of_AsH2(NH2)⁺_into_these_in_ωB97M-V_eV": 5.14}, {"dissociative attachment": "e⁻ + AsH2(NH2) → AsH2⁻ + NH2", "eV": {"ωB97M-V": 1.5, "PBE0-D3(BJ)": 1.47, "r²SCAN-D4": 1.34, "B2GP-PLYP-D3(BJ)": 1.53, "CCSD(T)": 1.46}, "agreement": "They agree on its sign, and span 0.19 eV (13% of ωB97M-V's).", "of_which_eV": {"zero-point": -0.3, "spin–orbit": 0.0}}, {"dissociative attachment": "e⁻ + AsH2(NH2) → AsH2 + NH2⁻", "eV": {"ωB97M-V": 2.02, "PBE0-D3(BJ)": 2.1, "r²SCAN-D4": 1.97, "B2GP-PLYP-D3(BJ)": 2.01, "CCSD(T)": 1.96}, "agreement": "They agree on its sign, and span 0.14 eV (7% of ωB97M-V's).", "of_which_eV": {"zero-point": -0.3, "spin–orbit": 0.0}}, {"ion pair": "e⁻ + AsH2(NH2) → AsH2⁺ + NH2⁻ + e⁻", "eV": {"ωB97M-V": 11.33, "PBE0-D3(BJ)": 11.59, "r²SCAN-D4": 11.64, "B2GP-PLYP-D3(BJ)": 11.36, "CCSD(T)": 11.31}, "agreement": "They agree on its sign, and span 0.33 eV (3% of ωB97M-V's).", "of_which_eV": {"zero-point": -0.29, "spin–orbit": -0.01}}]}], "notes": ["In ωB97M-V the lowest dissociative ionisation here is e⁻ + AsH2(NH2) → AsH(NH2)⁺ + H + 2 e⁻, at 10.22 eV. It's the lowest in the other methods too.", "In ωB97M-V the lowest dissociative attachment here is e⁻ + AsH2(NH2) → AsH2⁻ + NH2, at 1.50 eV. It's the lowest in the other methods too."]}, "structures": [{"species": "AsH2(NH2)", "spin": "singlet", "in_ωB97X-D3(BJ)": {"parts": [{"part": "As", "count": 1, "Hirshfeld_charge_e": 0.15}, {"part": "H", "count": 1, "distances_Å": {"As–H": 1.529}, "Hirshfeld_charge_e": -0.04}, {"part": "H", "count": 1, "distances_Å": {"As–H": 1.518}, "Hirshfeld_charge_e": -0.02}, {"part": "NH2", "count": 1, "distances_Å": {"As–N": 1.851}, "Hirshfeld_charge_e": -0.09}], "angles_degrees": {"H–As–H": [92], "H–As–N": [96, 101]}, "zero_point_energy_eV": 1.149, "harmonic_wavenumbers_cm⁻¹": "289 572 710 782 828 1027 1052 1606 2185 2248 3574 3667", "atoms_Å": "As 0.000 0.000 0.000; H 0.720 -1.209 0.598; H 1.119 0.936 0.420; N -1.150 0.446 1.379; H -0.833 0.199 2.306; H -2.072 0.062 1.228"}}, {"species": "AsH2(NH2)⁺", "spin": "doublet", "⟨S²⟩_in_ωB97M-V": 0.76, "starts_relaxed": {"by the learned potential": 22, "by DFT": 7}, "in_ωB97X-D3(BJ)": {"parts": [{"part": "As", "count": 1, "Hirshfeld_charge_e": 0.56, "Hirshfeld_spin": 0.5}, {"part": "H", "count": 2, "distances_Å": {"As–H": 1.503}, "Hirshfeld_charge_e": 0.09, "Hirshfeld_spin": 0.06}, {"part": "NH2", "count": 1, "distances_Å": {"As–N": 1.773}, "Hirshfeld_charge_e": 0.26, "Hirshfeld_spin": 0.38}], "angles_degrees": {"H–As–H": [108], "H–As–N": [103]}, "zero_point_energy_eV": 1.141, "harmonic_wavenumbers_cm⁻¹": "408 574 619 684 817 938 965 1590 2296 2342 3533 3639", "atoms_Å": "As 0.000 0.000 0.000; H 0.082 -1.497 -0.101; H 1.361 0.511 0.381; N -0.950 0.252 1.475; H -0.921 1.149 1.950; H -1.818 -0.255 1.612"}}], "run_times": ["ωB97X-D3(BJ) relaxations of a neutral species, with its vibrations, and its single points in four functionals and with spin–orbit coupling, and its ions at that structure, its Hartree–Fock orbitals and its dipole in small fields, in PySCF, 5 runs (1 to 6 atoms): 6 to 178 s each on 4 vCPUs (AMD EPYC).", "CCSD(T) in a quadruple-zeta basis, in PySCF, 14 runs (1 to 6 atoms): 4 to 79 s each on 4 vCPUs (AMD EPYC, Intel Xeon).", "search over the ions' shapes, conformers and spins, with the learned potential OrbMol-v2, 4 runs (3 to 6 atoms): 16 to 23 s each on 4 vCPUs (AMD EPYC, Intel Xeon).", "ωB97X-D3(BJ) relaxations of a cation, with its vibrations, and its single points in four functionals and with spin–orbit coupling, in PySCF, 5 runs (1 to 6 atoms): 4 to 164 s each on 4 vCPUs (AMD EPYC, Intel Xeon).", "ωB97X-D3(BJ) relaxations of an anion, in PySCF (6 atoms): 266 s on 4 vCPUs (AMD EPYC).", "search over shapes, conformers and spins, with the learned potential OrbMol-v2 (5 atoms): 22 s on 4 vCPUs (AMD EPYC).", "ωB97X-D3(BJ) relaxations of an anion, with its vibrations, and its single points in four functionals and with spin–orbit coupling, in PySCF, 4 runs (1 to 5 atoms): 4 to 226 s each on 4 vCPUs (AMD EPYC)."]}